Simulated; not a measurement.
{"formula": "ScPSe2S2", "space_group": "P-1", "property": "effective masses", "method": {"name": "r²SCAN+rVV10 without spin–orbit coupling or phonons, as the bare bands' conductivity masses, averaged over each edge's carriers at 300 K", "program": "The DFT code and BoltzTraP2 26.3.1", "known_error": "In our tests against HSE06 with spin–orbit coupling, r²SCAN's mean masses were 8% off for the electrons of 12 semiconductors and 13% off for the holes of nine, which were mostly too light."}, "notes": ["A carrier's mass is the harmonic mean over directions.", "The distance to the next band is the least at one k-point, among the states within 0.1 eV of the edge.", "Coordinates of k are in the reciprocal axes of the conventional cell.", "The remaining notes are on the crystal's structure and ground state.", "The gap in r²SCAN+rVV10 is typically 20 to 30% too narrow, by our tests."], "caution": "The crystal's structure or ground state is in some doubt; see the notes after the results.", "structure": {"cell": {"a": 6.383, "b": 6.67, "c": 6.83, "alpha": 82.58, "beta": 88.45, "gamma": 81.6}, "sites": [["Sc", "2i", 0.203, 0.198, 0.0677], ["P", "2i", 0.3126, 0.7703, 0.8135], ["Se", "2i", 0.0793, 0.0497, 0.7362], ["Se", "2i", 0.4077, 0.7773, 0.1217], ["S", "2i", 0.1184, 0.5535, 0.793], ["S", "2i", 0.4242, 0.255, 0.3565]], "relaxed_in": "r²SCAN+rVV10", "starting_structure": "a calculated one from the Open Quantum Materials Database"}, "values": {"electron_mass_mₑ": 1.1, "electron_masses_by_direction_mₑ": {"at 11° from a": 0.67, "at 12° from the normal to the ac plane": 0.9, "at 9° from the normal to the ab plane": 5.7}, "electron_mass_within_layers_mₑ": 0.78, "electron_density_of_states_mass_mₑ": 1.9, "effective_density_of_conduction_states_at_300_K_per_cm3": 6.6e+19, "conduction_bottom_at": "near k = (0.03, 0.02, 0.22)", "distance_to_the_next_conduction_band_eV": 0.55, "hole_mass_mₑ": 1.5, "hole_masses_by_direction_mₑ": {"at 11° from the normal to the ac plane": 0.73, "at 12° from c": 1.9, "at 4° from a": 6.5}, "hole_mass_within_layers_mₑ": 1.4, "hole_density_of_states_mass_mₑ": 2.8, "effective_density_of_valence_states_at_300_K_per_cm3": 1.2e+20, "valence_top_at": "near k = (−0.27, 0.07, 0.08)", "distance_to_the_next_valence_band_eV": 0.23}, "ground_state": {"method": "r²SCAN+rVV10", "program": "dft", "energy_above_hull_meV_per_atom": 14, "magnetic_order": "none"}, "notes_on_the_results": {"notes": ["The remaining notes are on the crystal's structure and ground state.", "Another structure of this formula, one from OQMD in space group P-1 too but with its atoms arranged differently, lies 9 meV per atom below the crystal."]}, "run_times": {"this_property": ["r²SCAN+rVV10 single point with band energies, 5 runs (12 atoms, 36 k-points): from 10 s (bands at 101 k-points) to 22 s (bands at 320 k-points) on 16 vCPUs (AMD EPYC), summing to 81 s.", "r²SCAN+rVV10 single point with band energies (12 atoms, 36 k-points, bands at 2 k-points): 12 s on 4 vCPUs (AMD EPYC).", "BoltzTraP2, band interpolation and Boltzmann transport (12 atoms, 4 bands, 591 irreducible k-points): 6 s on 4 vCPUs (Intel Xeon).", "Together these used 23 vCPU-minutes."]}}